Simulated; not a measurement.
{"formula": "Co3P2", "space_group": "P-4m2", "property": "relaxed structure and formation energy", "method": {"name": "r²SCAN", "program": "dft", "known_error": "On magnetic metals in our tests, it missed measured formation enthalpies by 0.08 eV per atom and volumes by 2% on average. Its competing phases and elements may have used any of our builds. Put on one zero, their energies agreed within 0.13 meV per atom in nine of ten, but about one magnetic run in fifty ended in another state."}, "notes": ["A learned potential took the relaxation's first steps, and DFT finished it. No distortion of lower symmetry was looked for, except any that an order of spins or orbitals brings, so the crystal may be unstable against one.", "The hull is built from a list of measured and predicted phases of these elements, in the same method. Most of those were relaxed by a learned potential and then loosely by DFT, which in a few left the potential's cell as it was.", "In our tests the cohesive energies of 22 transition metals missed by 0.4 eV per atom on average, and a compound carries its elements' errors in proportion.", "The states at the Fermi level are averaged over about 0.1 eV.", "A label such as Co1 counts that element's sites, in the structure's order.", "Our list of phases has no other structure of this formula, so none was compared.", "r²SCAN puts the magnetic metals Cr, Fe and Co too low in energy beside many of their compounds, so one that has been made can seem unstable, most of all where that element is among its competing phases. In our tests, the formation energies of CoSb, Co₂P, Zr₂Co, HfCo₂, FeGe, FeSi and Cr₃Si lay about 0.1 to 0.2 eV per atom above measured ones, but those of Pt's alloys with Cr or Fe (CrPt₃, FePt, FePt₃ and Fe₃Pt) lay about as far below."], "caution": "Some of these results are doubtful; see the notes after them.", "structure": {"cell": {"a": 3.125, "c": 5.756}, "sites": [["Co", "1a", 0, 0, 0], ["Co", "2g", 0, 0.5, 0.3666], ["P", "2g", 0, 0.5, 0.745]], "relaxed_in": "r²SCAN", "before_relaxation": {"source": "a calculated one from the Alexandria database", "space_group": "P-4m2", "cell": {"a": 3.124, "c": 5.827}, "sites": [["Co", "1a", 0, 0, 0], ["Co", "2g", 0, 0.5, 0.3671], ["P", "2g", 0, 0.5, 0.746]]}}, "values": {"formation_energy_eV_per_atom": -0.399, "energy_above_hull_meV_per_atom": 76, "cohesive_energy_eV_per_atom": 4.59, "band_gap_eV": 0.0, "states_at_fermi_level_per_eV_per_atom": 0.66, "unenhanced_sommerfeld_coefficient_mJ_per_K2_per_mol_of_atoms": 1.56, "density_g_per_cm3": 7.05, "volume_Å3_per_atom": 11.24, "magnetic_order": "ferromagnetic", "kind_of_order_is_decided_in_this_method": false, "net_moment_μB_per_formula_unit": 0.21, "dimensions_of_bonding": 3, "is_polar": false, "nearest_neighbours_Å": {"Co–P": 2.14}, "neighbours": {"Co1": "4 P at 2.14 Å and 4 Co at 2.63 Å [CoP₄ tetrahedron, angles 94 to 118°]", "Co2": "5 P (1 at 2.18 and 4 at 2.30 Å) and 6 Co (2 at 2.63 and 4 at 2.69 Å)", "P": "7 Co (2 at 2.14, 1 at 2.18 and 4 at 2.30 Å)"}, "lowest_mixture_of_other_formulas": [{"formula": "Co2P", "space_group": "Fm-3m", "share_of_atoms": 0.6, "formation_energy_eV_per_atom": -0.455, "structure_is_by_analogy": true}, {"formula": "CoP", "space_group": "Pnma", "share_of_atoms": 0.4, "formation_energy_eV_per_atom": -0.505, "structure_is_from": "the Materials Project"}], "energy_above_that_mixture_meV_per_atom": 76}, "notes_on_the_results": {"notes": ["Through its 4 P, Co1 shares edges with 4 Co, and corners with 16 Co (Co–P–Co 94 to 133°). Through its 5 P, Co2 shares edges with 10 Co, and corners with 10 Co (Co–P–Co 133 to 148°).", "The formation energy is relative to ferromagnetic fcc Co (lower in r²SCAN than its usual form) and black P (measured enthalpies usually start from red P or else from white P, which lies higher).", "The Co₂P in the mixture lies 50 meV per atom below a measured form, which is in space group Pnma (COD 9009202).", "The relaxed crystal is itself among the listed phases, one from Alexandria.", "The magnetic order is undecided, since the lowest states are too close to rank with confidence. DFT often gives a metal weak moments that the real one lacks, so this one's may not be real."]}, "run_times": {"relaxation_and_ground_state": ["The learned potential PET-OMat, first guess at the structure, which DFT may not use (5 atoms): 11 s on 4 vCPUs (AMD EPYC).", "r²SCAN single point, 12 runs: from 8 s (5 atoms, 810 k-points, light settings) to 20 s (5 atoms, 1,452 k-points, spin-polarised) on 4 vCPUs (AMD EPYC), summing to 2.6 min.", "r²SCAN single point (10 atoms, 400 k-points, spin-polarised, light settings): 12 s on 16 vCPUs (AMD EPYC).", "r²SCAN relaxation (5 atoms, 648 k-points, spin-polarised, 5 steps): 21 s on 4 vCPUs (AMD EPYC).", "r²SCAN single point with band energies (5 atoms, 1,452 k-points, bands at 337 k-points, spin-polarised): 18 s on 16 vCPUs (AMD EPYC).", "Together these used 21 vCPU-minutes."]}}